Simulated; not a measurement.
{"title": "The residual resistivity of CoSi2 (fluorite) with Ni on sites of Co, 25.1 for each 100 of all its sites, which is 75% of its Co sites", "composition, at.%": {"Co": 8.2, "Si": 66.7, "Ni": 25.1}, "the perfect crystal": "CoSi2 (fluorite), Fm-3m (225)", "series": ["The residual resistivity of CoSi2 (fluorite) with Ni on sites of Co", "The residual resistivity of CoSi2 (fluorite) with defects, about 25 for each 100 of all the crystal's sites", "The residual resistivity of silicides with Ni on sites of the other element, about 25 for each 100 of all the crystal's sites"], "method": "The Kubo–Greenwood formula, summed by our own script on the levels and velocities of plane-wave PAW DFT in VASP 6.6.1, in r²SCAN, PBEsol and LDA, all on structures that PBEsol relaxed at 400 eV on 2×2×2 k-points. Each method has one self-consistent run on each cell, on 8 other inequivalent k-points, at 400 eV, with a Gaussian smearing of 0.1 eV and the PBE PAW datasets Si, Co and Ni. These cells have no spin, since PBEsol, begun with parallel moments, had kept none over 0.15 μB by the end of its relaxation, though its iterations can lose weak ones. A periodic cell conducts perfectly by itself, so each one's conductivity, as a mean over directions, was summed with an added scattering rate η of 0.1 to 0.5 eV (a Lorentzian's half width), and fitted to 1/(ρ + aη) + cη. The result is the cells' mean ρ, and the extrapolation is our own. The atoms are at rest, so it leaves out phonons, as well as grain boundaries, surfaces, spin–orbit coupling and localisation beyond the cell.", "structures found by": "Three supercells of different shapes each had 69 Co and 138 Si sites. In each, 52 random Co atoms were replaced by Ni. Each cell was shaken and relaxed on the learned potential PET-MAD, and PBEsol then relaxed its atoms and its cell. The disorder is frozen in, and wasn't annealed. We didn't calculate whether the crystal would hold so much, or would hold it in this form, so a real film may instead have other defects, clusters or a second phase.", "our tests": "We compared about 680 of our results with about 3 defects for each 100 sites, in PBEsol, with the dilute limit by another method and program, which they needn't match exactly. In hosts with ample carriers, about 530 defects with no spin gave a median of 0.99 times that limit, with four fifths between 0.78 and 1.22 times, and all between 0.3 and 2.5. Another 70 weak scatterers, whose limit is under 5 µΩ·cm, gave 0.8 to 2.3 times, and 34 that were run with spin 0.2 to 1.9. In semimetals and other hosts with few carriers, 46 gave 0.1 to 3.3 times. That leaves out the cases that we call unresolved and ten whose guests lay in another place, and no larger amount was compared. The functionals share these errors, so their spread is no bound on them.", "lab check": "This method narrowly passed its lab check on crystals. r²SCAN (or PBEsol, for three with moments) was off by a factor of 1.32 on average, where our limit for passing is 1.35, against the measured residual resistivities of 21 crystals with 2 to 26% of vacancies or solutes. It gave 0.6 to 1.3 times the measured value, but 3.5 times for one nitride whose perfect crystal is unstable. It put in the right order all ten pairs that differ only in amount, and whose measured values differ by over 20%. None had interstitials or exchanged atoms, and none was of NiAl, TiN, Ru, Mo, Rh or Ir.", "doubts": ["Some of these results are doubtful; see the notes after them."], "results": {"r²SCAN": {"the residual resistivity, in µΩ·cm": 4.1, "the same from each cell alone, µΩ·cm": [4.0, 4.5, 3.7], "the same from η of 0.2 to 0.6 eV, µΩ·cm": 6.4, "the same for the perfect crystal, which should give zero, µΩ·cm": 0.3, "states at the Fermi level, per eV and atom": 0.17, "the perfect crystal's states there": 0.31}, "PBEsol": {"the residual resistivity, in µΩ·cm": 5.6, "the same from each cell alone, µΩ·cm": [5.8, 5.2, 5.9], "the same from η of 0.2 to 0.6 eV, µΩ·cm": 8.2, "the same for the perfect crystal, which should give zero, µΩ·cm": 0.4, "states at the Fermi level, per eV and atom": 0.24, "the perfect crystal's states there": 0.34}, "LDA": {"the residual resistivity, in µΩ·cm": 5.7, "the same from each cell alone, µΩ·cm": [5.9, 5.3, 6.0], "the same from η of 0.2 to 0.6 eV, µΩ·cm": 8.2, "the same for the perfect crystal, which should give zero, µΩ·cm": 0.4, "states at the Fermi level, per eV and atom": 0.25, "the perfect crystal's states there": 0.34}}, "the methods' range, as % of their mean": 31, "the resistivity over the number of defects for each 100 of all the sites, µΩ·cm": {"r²SCAN": 0.16, "PBEsol": 0.22, "LDA": 0.23}, "each element's rough share of the states at the Fermi level within the atoms' spheres, in r²SCAN, %": {"Co": 18, "Si": 33, "Ni": 50}, "the relaxed cells, in PBEsol": {"density, g/cm³": 4.97, "the perfect crystal's density, g/cm³": 5.09, "swelling over the perfect crystal with as many sites, % by volume (unsure by 0.5 points or more)": 2.3, "the largest principal strain of any cell against the perfect crystal, at equal volumes, % (unsure by up to 2 points)": 0.3, "rms move of the atoms from their sites, Å": 0.02, "shortest and typical distance from an atom of the first element to the nearest of the second, Å": {"Co–Co": [3.78, 3.79], "Co–Ni": [3.76, 3.77], "Co–Si": [2.27, 2.29], "Ni–Ni": [3.76, 3.77], "Ni–Si": [2.29, 2.31], "Si–Si": [2.61, 2.66]}}, "the first cell": {"vectors, Å": [[5.337, -8.014, 8.012], [-10.708, -8.042, -2.676], [8.025, -8.032, -10.714]], "atoms, Å": [["Si", 1.34, -14.75, -9.36], ["Si", 4.03, -12.04, -6.69], ["Si", 4.01, -12.06, -9.38], ["Si", 6.69, -9.38, -6.7], ["Si", 6.7, -9.37, -9.36], ["Si", -1.35, -14.72, -9.38], ["Si", 1.32, -17.38, -6.7], ["Si", 4.0, -14.71, -4.03], ["Si", 3.98, -14.73, -6.72], ["Si", 6.68, -12.03, -4.05], ["Si", 6.68, -12.01, -6.71], ["Si", -1.34, -17.4, -6.69], ["Si", -1.35, -17.41, -9.38], ["Si", 1.33, -14.76, -6.7], ["Si", 3.98, -17.4, -4.05], ["Si", 6.69, -14.7, -1.34], ["Si", 6.7, -14.71, -4.03], ["Si", 9.37, -12.04, -1.34], ["Si", 9.36, -12.05, -4.01], ["Si", 1.29, -17.42, -4.03], ["Si", 6.66, -17.39, -1.36], ["Si", 4.0, -6.68, -6.71], ["Si", 9.35, -14.67, -1.36], ["Si", 1.33, -20.06, -1.38], ["Si", 1.29, -20.08, -4.01], ["Si", 3.97, -17.41, -1.34], ["Si", -1.39, -12.05, -9.38], ["Si", 1.33, -9.37, -6.7], ["Si", -1.33, -14.73, -6.7], ["Si", 1.35, -12.06, -4.01], ["Si", 1.34, -12.07, -6.7], ["Si", 4.02, -9.37, -4.03], ["Si", 4.02, -9.38, -6.7], ["Si", -4.02, -14.73, -6.71], ["Si", -4.02, -14.72, -9.4], ["Si", -1.36, -12.04, -6.71], ["Si", 1.31, -14.75, -4.04], ["Si", 4.01, -12.06, -1.34], ["Si", 4.02, -12.03, -4.03], ["Si", 6.7, -9.37, -1.36], ["Si", 6.68, -9.37, -4.05], ["Si", -1.34, -14.75, -4.03], ["Si", 1.32, -17.42, -1.36], ["Si", 3.98, -14.71, 1.32], ["Si", 4.0, -14.72, -1.34], ["Si", 6.68, -12.04, 1.32], ["Si", 6.7, -12.05, -1.35], ["Si", -1.34, -17.41, -1.37], ["Si", -1.33, -17.42, -4.03], ["Si", 1.34, -14.73, -1.35], ["Si", 6.67, -14.69, 1.31], ["Si", -6.71, -12.07, -6.7], ["Si", 9.36, -12.03, 1.29], ["Si", -3.98, -9.37, -6.7], ["Si", -4.02, -12.03, -6.73], ["Si", -1.35, -9.37, -4.04], ["Si", -1.37, -9.37, -6.69], ["Si", 1.34, -6.68, -4.02], ["Si", -1.35, -12.05, -4.03], ["Si", 1.32, -9.37, -1.33], ["Si", 1.34, -9.37, -4.02], ["Si", 3.99, -6.68, -1.36], ["Si", 3.99, -6.69, -4.02], ["Si", -4.03, -12.04, -4.02], ["Si", -1.36, -14.72, -1.35], ["Si", 1.35, -12.05, 1.32], ["Si", 1.33, -12.06, -1.33], ["Si", 3.99, -9.38, 1.35], ["Si", 4.01, -9.36, -1.35], ["Si", -4.01, -14.7, -1.33], ["Si", -4.03, -14.72, -4.02], ["Si", -1.36, -12.05, -1.34], ["Si", 1.35, -14.71, 1.32], ["Si", 3.99, -12.02, 3.98], ["Si", 3.98, -12.05, 1.31], ["Si", 6.66, -9.35, 4.0], ["Si", 6.68, -9.35, 1.32], ["Si", -1.35, -14.71, 1.31], ["Si", 1.34, -4.03, -4.01], ["Si", -6.69, -9.38, -4.01], ["Si", -1.35, -17.39, 1.31], ["Si", -4.0, -6.7, -4.02], ["Si", -4.01, -9.36, -4.03], ["Si", -1.35, -6.71, -1.34], ["Si", -1.35, -6.7, -4.03], ["Si", 1.35, -4.03, -1.35], ["Si", -4.02, -12.05, -1.32], ["Si", -1.37, -9.36, 1.31], ["Si", -1.37, -9.37, -1.35], ["Si", 1.32, -6.69, 1.33], ["Si", 1.34, -6.68, -1.36], ["Si", -6.69, -12.04, -1.34], ["Si", -6.71, -12.07, -4.03], ["Si", -4.02, -9.38, -1.32], ["Si", -1.35, -12.05, 1.31], ["Si", 1.35, -9.36, 4.0], ["Si", 1.33, -9.38, 1.35], ["Si", 4.0, -6.69, 4.03], ["Si", 4.01, -6.68, 1.33], ["Si", -4.02, -12.03, 1.3], ["Si", -1.35, -14.71, 3.98], ["Si", -4.02, -4.02, -1.34], ["Si", 1.34, -12.02, 3.98], ["Si", 3.98, -9.34, 6.66], ["Si", 3.97, -9.36, 4.0], ["Si", -4.05, -14.72, 4.0], ["Si", -4.02, -14.69, 1.31], ["Si", -1.35, -12.04, 3.99], ["Si", -9.38, -9.39, -4.01], ["Si", -6.7, -6.71, -1.33], ["Si", -6.69, -9.39, -1.32], ["Si", 4.0, -14.76, -9.39], ["Si", -4.01, -6.71, -1.33], ["Si", 6.7, -12.04, -9.36], ["Si", -1.34, -4.01, -1.34], ["Si", -9.37, -9.38, -1.32], ["Si", -4.04, -9.36, 1.31], ["Si", 6.68, -14.7, -6.72], ["Si", -1.37, -6.7, 1.31], ["Si", 9.35, -12.04, -6.71], ["Si", 1.33, -4.0, 1.34], ["Si", 1.35, -17.41, -9.37], ["Si", -4.03, -12.03, 3.99], ["Si", 6.68, -17.39, -4.04], ["Si", -1.35, -9.36, 3.99], ["Si", 9.38, -14.71, -4.03], ["Si", 1.34, -6.7, 4.02], ["Si", 1.31, -20.08, -6.68], ["Si", -6.7, -12.04, 1.33], ["Si", 3.99, -17.38, -6.73], ["Si", 6.65, -20.07, -4.05], ["Si", 4.02, -9.36, -9.37], ["Si", 9.36, -17.37, -4.06], ["Si", 12.02, -14.68, -1.37], ["Si", 12.0, -14.7, -4.03], ["Si", 3.96, -20.09, -4.02], ["Si", -1.37, -14.73, -12.04], ["Si", 1.31, -12.06, -9.38], ["Co", 2.66, -16.06, -8.04], ["Co", 8.03, -10.7, -8.04], ["Co", 10.69, -13.36, -2.7], ["Co", -2.68, -13.41, -10.71], ["Co", -0.03, -16.06, -5.37], ["Co", 5.34, -10.7, -5.36], ["Co", -0.02, -18.72, -2.68], ["Co", 8.0, -13.37, -0.01], ["Co", -2.67, -10.72, -8.03], ["Co", 2.67, -13.39, -0.04], ["Co", -2.68, -8.03, -5.34], ["Co", 2.67, -5.35, -2.69], ["Co", -2.67, -13.39, -0.01], ["Co", 2.66, -10.7, 2.66], ["Co", -5.37, -10.72, -0.01], ["Co", -2.68, -8.03, -0.02], ["Co", 2.66, -8.02, 5.34], ["Ni", -0.01, -16.06, -10.71], ["Ni", 2.66, -13.38, -10.72], ["Ni", 5.34, -10.71, -10.71], ["Ni", -0.02, -18.75, -8.04], ["Ni", 5.34, -13.38, -8.04], ["Ni", 2.67, -18.74, -5.38], ["Ni", 5.35, -16.05, -5.37], ["Ni", 8.01, -13.38, -5.37], ["Ni", 5.33, -18.72, -2.71], ["Ni", 8.01, -16.06, -2.69], ["Ni", -2.68, -16.06, -8.04], ["Ni", 0.0, -13.38, -8.04], ["Ni", 2.66, -10.72, -8.05], ["Ni", 5.34, -8.03, -8.04], ["Ni", 2.67, -13.38, -5.36], ["Ni", 2.67, -16.06, -2.7], ["Ni", 5.35, -13.38, -2.7], ["Ni", 8.01, -10.7, -2.7], ["Ni", 5.34, -16.06, -0.02], ["Ni", -5.36, -13.41, -8.03], ["Ni", -2.69, -13.39, -5.36], ["Ni", 0.01, -10.72, -5.35], ["Ni", 2.67, -8.04, -5.37], ["Ni", -2.7, -16.06, -2.69], ["Ni", -0.01, -13.38, -2.69], ["Ni", 2.67, -10.7, -2.67], ["Ni", 5.35, -8.03, -2.68], ["Ni", -0.02, -16.06, -0.02], ["Ni", 5.35, -10.69, -0.02], ["Ni", 5.33, -13.37, 2.66], ["Ni", 8.01, -10.68, 2.66], ["Ni", -5.36, -10.71, -5.36], ["Ni", -5.36, -13.39, -2.69], ["Ni", -2.68, -10.72, -2.7], ["Ni", 0.0, -8.04, -2.69], ["Ni", -0.02, -10.7, -0.01], ["Ni", 2.67, -8.02, 0.0], ["Ni", -2.7, -16.06, 2.66], ["Ni", -0.02, -13.38, 2.67], ["Ni", 5.34, -8.02, 2.66], ["Ni", 5.33, -10.7, 5.34], ["Ni", -8.03, -10.71, -2.68], ["Ni", -5.37, -8.03, -2.68], ["Ni", -2.68, -5.35, -2.67], ["Ni", -0.01, -5.35, 0.0], ["Ni", -5.36, -13.38, 2.67], ["Ni", -2.68, -10.7, 2.67], ["Ni", -0.02, -8.02, 2.66], ["Ni", 2.67, -5.36, 2.66], ["Ni", -2.7, -13.38, 5.33], ["Ni", -0.02, -10.7, 5.34], ["Ni", 0.0, -0.01, -0.01]]}, "notes_on_the_results": {"doubts": ["In r²SCAN, PBEsol and LDA a higher range of η moves the value by over 20%.", "The methods differ by over 30%."]}, "run_times": ["relaxations with the learned potential PET-MAD, and not DFT, 4 runs (207 atoms): 39 to 48 s each on 4 vCPUs (AMD EPYC, Intel Xeon).", "PBEsol test for moments, in VASP, 4 runs (207 atoms): 1,134 to 2,095 s each on 32 vCPUs (AMD EPYC, Intel Xeon).", "PBEsol relaxation, in VASP, 4 runs (207 atoms): 347 to 890 s each on 32 vCPUs (AMD EPYC).", "r²SCAN single point with optical matrix elements, in VASP, 6 runs (207 atoms): 1,661 to 4,348 s each on 32 vCPUs (AMD EPYC, Intel Xeon).", "PBEsol single point with optical matrix elements, in VASP, 6 runs (207 atoms): 1,045 to 2,979 s each on 32 vCPUs (AMD EPYC, Intel Xeon).", "LDA single point with optical matrix elements, in VASP, 6 runs (207 atoms): 1,240 to 2,634 s each on 32 vCPUs (AMD EPYC, Intel Xeon)."]}